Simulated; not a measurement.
{"formula": "ReOF4", "space_group": "C2/c", "property": "refractive index and optical absorption", "method": {"name": "r²SCAN+rVV10 by independent particles, moved to HSE06's gap, without excitons, local fields, phonons or spin–orbit coupling", "program": "dft", "known_error": "We have no test on magnets, and in our tests on 54 other crystals with direct gaps over 1.2 eV, it missed the refractive index measured below the gap by 3% on average."}, "notes": ["In a magnet one shift for all transitions is crude, and those within an ion's own shell, which colour many such crystals, are missing. Local fields would lower the index and the absorption most for light polarised perpendicular to its chains. If p, d or f levels of Re form a band edge, spin–orbit coupling mixes them, which can brighten a weak or forbidden transition, though not one that parity forbids, and can shrink the spread between polarisations.", "Spin–orbit coupling, which is left out, may change the gap and this spectrum.", "The onsets share the error of HSE06's gap. In our one test on a magnet of a 4d or 5d metal HSE06's gap was about 2 eV wider than the measured one, and in 44 magnetic insulators of 3d metals it missed by 0.7 eV on average.", "Coordinates of k are in the reciprocal axes of the conventional cell.", "The remaining notes are on the crystal's structure and ground state.", "Without a U, the gap in r²SCAN+rVV10 of a compound with moments on an open d shell can be several times too narrow.", "With spin–orbit coupling a gap in r²SCAN+rVV10 is usually too narrow, so it needn't be nearer the real one than the gap without.", "The magnetic orders were compared without spin–orbit coupling, which is strong on Re, and can change which is lowest.", "r²SCAN+rVV10 can choose the wrong magnetic order, or give one to a crystal that really has none."], "caution": "The crystal's structure or ground state is in some doubt; see the notes after the results.", "values": {"refractive_index_at_long_wavelengths": 1.72, "electronic_permittivity": 2.94, "refractive_index_at_589_nm": 1.74, "refractive_index_at_589_nm_by_polarisation": {"at 9° from a": 1.7, "nearly perpendicular to the ab plane": 1.74, "along b": 1.79}, "birefringence_at_long_wavelengths": 0.082, "birefringence_at_589_nm": 0.087, "abbe_number": 36, "onset_of_direct_absorption_at_1_per_μm_eV": 3.26, "onset_above_band_gap_eV": 0.19, "onset_of_direct_absorption_at_10_per_μm_eV": 6.66, "direct_absorption_at_589_nm_per_μm": 0, "efficiency_of_an_ideal_solar_cell_0.5_μm_thick_by_direct_absorption_percent": 2.1}, "structure": {"cell": {"a": 18.203, "b": 5.491, "c": 14.286, "beta": 113.59}, "sites": [["Re", "8f", 0.1102, 0.0867, 0.181], ["Re", "8f", 0.136, 0.4126, 0.8921], ["O", "8f", 0.1309, 0.1284, 0.6152], ["O", "8f", 0.1772, 0.375, 0.4782], ["F", "8f", 0.0015, 0.1453, 0.1084], ["F", "8f", 0.0373, 0.3544, 0.8973], ["F", "8f", 0.0794, 0.3862, 0.2739], ["F", "8f", 0.0794, 0.1123, 0.7715], ["F", "8f", 0.1306, 0.3662, 0.1231], ["F", "8f", 0.1724, 0.1302, 0.9676], ["F", "8f", 0.2096, 0.3591, 0.834], ["F", "8f", 0.2051, 0.1409, 0.2941]], "relaxed_in": "r²SCAN+rVV10", "starting_structure": "a measured one from the Crystallography Open Database"}, "ground_state": {"method": "r²SCAN+rVV10", "program": "dft", "energy_above_hull_meV_per_atom": 0, "magnetic_order": "antiferromagnetic", "kind_of_order_is_decided_in_this_method": false}, "notes_on_the_results": {"notes": ["Every transition is moved up by 1.50 eV, which makes the least direct gap 3.07 eV, as in HSE06. That is also its band gap.", "The transition across r²SCAN+rVV10's least direct gap, at the zone-boundary point k = (0, 0, 0.5), is forbidden or nearly so: its Kane energy 2|p|²/m is under 0.01 eV. No transition at that point up to 3.0 eV higher has a mean Kane energy of 1 eV.", "Some polarisation reaches 1 per μm at 3.22 eV, and each has done so by 3.48 eV. But they don't all reach it at once until 3.72 eV.", "Up to 10 eV, the mean ε₂, smoothed by 0.1 eV, has peaks of 0.16 at 3.8 eV, 5.3 at 7.3 eV and 5.3 at 7.8 eV.", "Sunlight (AM1.5G) offers 1.5 mA/cm² above the band gap of 3.07 eV, of which a film 500 nm thick on a mirror, with no reflection at its front, absorbs 0.8. With only the radiative loss of a perfect absorber with that gap, a film's efficiency would be 2.1%.", "The remaining notes are on the crystal's structure and ground state.", "Its volume ends 8% smaller than in the measured structure from which it began. The calculation leaves out thermal and zero-point expansion.", "The magnetic order is undecided, since the lowest states are too close to rank with confidence.", "The ground state's band edges weren't searched for again with spin–orbit coupling, so its gap with that may be too wide."]}, "run_times": {"this_property": ["HSE06 single point with band energies (48 atoms, 16 k-points, bands at 3 k-points, spin-polarised): 2.8 min on 32 vCPUs (AMD EPYC).", "r²SCAN+rVV10 single point with independent-particle optics (48 atoms, 54 k-points, 377 bands, k·p interpolation between the k-points, spin-polarised): 4.2 min on 16 vCPUs (AMD EPYC).", "r²SCAN+rVV10 single point with independent-particle optics (48 atoms, 54 k-points, 1 k-point for the optics, 108 empty bands, spin-polarised): 2.9 min on 16 vCPUs (AMD EPYC).", "Together these used 3.4 vCPU-hours."]}}